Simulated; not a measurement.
{"material": "amorphous SiO₂/largely crystalline HfO₂ with an oxide layer of 50% Tm and 50% Y", "family": "dipole layers between amorphous silica and largely crystalline hafnia", "design": {"dopant": "Y", "codopant": "Tm", "share": 50}, "added_cations_1e14_per_cm2": {"Tm": 3.63, "Y": 3.63}, "method": "Learned potentials made this structure. NEP89 quenched the two films, and PET-MAD relaxed them, and then, with every mass set to 25 u, melted the middle of the stack at 5000 K, held it at 3200 K for 4.5 ps, cooled it to 1400 K in 9 ps and then to 100 K, and relaxed it. r²SCAN in our DFT code at 500 eV (PAW, Γ point, dipole correction) then relaxed it for up to 12 steps, towards 0.12 eV/Å. Atoms tagged 0 stayed where the potentials put them, and those tagged 2 moved as one body. The undoped stacks' and crystalline oxides' values were calculated beforehand in our DFT code, with the same PAW files. A threshold shift is the vacuum step of a blank, which is the same stack with a layer of HfO₂, less this stack's. The learned potential is poor for open 4f shells, so it melted Lu in place of Tm, and only the DFT relaxation tells the two apart. There Tm is trivalent, with its 4f electrons held in the core, so their levels are left out of the gap.", "check_against_measurements": "This method missed its check: for six elements, differences between mean shifts were 0.32 V off, where 0.25 was allowed and predicting no change gives 0.44. That supports a large change's direction, and not its size. The other quantities are unchecked. No measured shift was compared for Tm. Measured with Y alone, in other stacks: −0.14 V for 0.1 nm of its oxide, and −0.22 V for 0.7 nm (Zheng et al., IEEE Transactions on Electron Devices, 2022).", "limits": "There is no silicon channel, gate metal or fixed charge, and the layer was put at the interface by hand. The potentials have no explicit long-range electrostatics. PET-MAD's energies favour large dipoles more than r²SCAN's do, so it probably exaggerates differences between layers. The slab's free faces can set its gap. The melt's height is fixed by an assumed volume for each oxide, which the added thickness mostly repeats.", "note": "This is one small glass. Its step scatters from glass to glass by 0.6 to 1.2 V, depending on the layer, so only the mean of many is a prediction. A state's shares are as our DFT code divides it among the atoms, and another division would give other shares.", "caution": "Some of these results are doubtful; see the notes after them.", "zero_of_the_shifts": "The blank only adds HfO₂ to HfO₂, which should shift nothing, yet its vacuum step lies 0.26 ± 0.05 V from that of the stack with no layer, for an unknown cause. So the zero of these shifts is unsure by about that much, and those from the blank were mostly more negative than the measured ones.", "threshold_shift_of_all_cells_V": {"mean": -0.305, "standard_error": 0.077, "cells": 127, "mean_from_the_stack_with_no_layer": -0.043}, "r2SCAN": {"vacuum_step_hafnia_less_silica_eV": -1.611, "slab_gap_eV": 4.105, "highest_filled_state_shares": {"O": 0.95, "Si": 0.02, "Hf": 0.01, "Y": 0.01, "Tm": 0.0}, "lowest_empty_state_shares": {"O": 0.39, "Si": 0.0, "Hf": 0.6, "Y": 0.0, "Tm": 0.0}, "threshold_shift_V": -0.015, "largest_force_left_eV_per_angstrom": 0.064, "dopants": {"Tm": {"effective_coordination_number": 5.01, "oxygen_bond_angstrom": 2.222, "share_of_its_oxygens_on_Si": 0.47, "share_of_its_oxygens_on_Hf": 0.47}, "Y": {"effective_coordination_number": 5.27, "oxygen_bond_angstrom": 2.285, "share_of_its_oxygens_on_Si": 0.55, "share_of_its_oxygens_on_Hf": 0.45}}, "Si_O_Si_bridges": 41, "oxygens_on_one_Si": 14, "O_O_bonds": 0}, "structure_from_the_learned_potentials": {"cell_angstrom": [10.5, 10.5, 29.0], "elements": "O Si O O O O O O O O O O O Si Si Si O O Si Si O O O O Si Si O Si Si O Si O Si O O O O Si O Si Si O O O Si O O O O O Si O O O O O O O Si O Si O Si O O Si Si Si Si O O O O Hf O O O Hf O O O Hf O O Hf O O Hf Hf O O Hf O O O O Hf O O O O Hf Hf O Hf O Hf Hf O Hf O O O Hf O O Hf O O Hf O O O Hf Hf O Hf O O O O Hf Hf O O Hf O O O O O Hf O O Y O Y O O Y O Tm Y O O O O O O O Tm Tm O Tm", "tags": "10011000111011110011001000001110011011000111110101101001111000011100110012112122211122112221111112212122222121121222112122112111221221122111222111111111111111111111", "positions_angstrom": [[3.966, 7.875, 13.119], [8.002, 7.991, 6.199], [7.133, 3.147, 7.57], [7.905, 6.62, 9.668], [0.596, 5.328, 10.27], [8.863, 3.274, 5.662], [6.727, 7.056, 5.812], [1.797, 2.548, 8.649], [7.544, 7.276, 15.988], [6.782, 6.195, 13.146], [1.53, 7.942, 9.723], [3.029, 1.208, 6.735], [10.066, 5.889, 12.625], [6.464, 0.021, 11.958], [1.097, 2.082, 12.107], [3.326, 6.432, 12.747], [7.755, 9.486, 5.537], [6.931, 1.698, 5.313], [5.956, 5.196, 12.223], [0.604, 9.232, 10.077], [6.109, 5.636, 7.945], [7.339, 0.576, 7.673], [2.029, 6.167, 13.787], [2.779, 5.827, 8.55], [5.842, 5.8, 6.358], [6.678, 1.872, 8.44], [9.803, 2.257, 8.118], [6.895, 0.259, 6.115], [4.856, 9.245, 9.712], [7.665, 1.26, 12.061], [10.33, 4.669, 11.585], [10.271, 7.116, 8.33], [10.006, 3.238, 6.799], [6.543, 4.302, 15.689], [6.416, 3.564, 12.281], [5.298, 10.439, 6.117], [5.881, 5.445, 10.618], [7.595, 2.787, 11.389], [10.113, 4.796, 7.245], [2.876, 5.554, 6.951], [8.895, 7.682, 8.988], [7.076, 2.364, 9.921], [8.903, 3.795, 11.36], [6.14, 10.101, 10.385], [0.383, 6.619, 13.858], [9.236, 7.836, 18.116], [8.03, 8.326, 7.783], [2.772, 6.338, 11.229], [1.516, 6.285, 6.366], [5.066, 0.48, 12.629], [5.011, 4.843, 15.709], [4.183, 9.732, 8.282], [7.21, 9.374, 12.846], [0.881, 2.665, 6.15], [4.234, 6.1, 6.227], [9.503, 8.755, 10.057], [4.388, 5.158, 12.737], [3.664, 9.333, 10.742], [1.884, 6.351, 9.88], [3.01, 3.944, 6.757], [10.464, 6.344, 6.906], [6.355, 4.455, 5.543], [4.367, 0.51, 7.32], [0.285, 1.885, 10.684], [0.703, 0.003, 9.004], [6.303, 6.386, 9.382], [2.219, 2.569, 7.069], [7.271, 3.165, 5.957], [0.5, 1.634, 9.103], [5.459, 7.758, 9.419], [9.401, 7.14, 5.9], [5.075, 1.674, 8.223], [2.846, 0.985, 14.796], [9.166, 10.037, 23.259], [3.84, 7.128, 19.944], [5.456, 1.604, 17.814], [5.666, 8.573, 21.866], [9.296, 6.266, 19.485], [2.166, 0.796, 21.679], [2.167, 3.322, 21.867], [7.417, 0.83, 23.635], [7.19, 8.411, 17.69], [5.661, 7.026, 17.95], [7.394, 6.9, 19.96], [7.416, 7.455, 22.156], [3.915, 6.081, 23.627], [6.656, 9.669, 16.275], [5.888, 0.662, 19.527], [2.167, 10.038, 23.26], [3.918, 8.889, 23.687], [9.164, 0.791, 21.676], [4.083, 0.611, 16.312], [5.324, 9.404, 18.831], [0.51, 7.313, 19.997], [0.236, 10.112, 19.478], [9.1, 4.975, 17.837], [4.161, 3.282, 18.5], [3.917, 0.831, 23.631], [2.167, 8.572, 21.868], [4.764, 6.366, 15.276], [5.667, 6.048, 21.674], [2.091, 5.758, 19.56], [3.916, 2.206, 22.16], [9.166, 3.316, 21.871], [5.667, 4.79, 23.256], [7.413, 3.641, 23.686], [3.915, 7.457, 22.157], [0.03, 3.505, 18.162], [7.415, 8.889, 23.682], [3.92, 8.143, 18.008], [3.952, 1.705, 20.029], [0.418, 3.638, 23.686], [7.73, 10.186, 18.767], [5.667, 10.04, 23.259], [9.168, 8.568, 21.868], [0.414, 6.079, 23.636], [9.15, 0.889, 19.492], [5.981, 4.06, 18.941], [9.17, 6.04, 21.675], [2.091, 0.749, 19.481], [2.161, 6.045, 21.677], [3.917, 3.64, 23.685], [0.004, 5.857, 15.255], [0.665, 8.659, 18.121], [0.416, 7.451, 22.161], [9.061, 0.583, 14.997], [5.555, 5.818, 19.602], [0.641, 3.256, 16.212], [0.417, 8.888, 23.687], [7.416, 6.082, 23.627], [4.189, 4.782, 17.144], [2.166, 4.789, 23.259], [7.415, 2.204, 22.161], [2.789, 1.569, 17.721], [5.472, 1.468, 15.16], [0.417, 2.203, 22.16], [5.666, 3.323, 21.865], [3.973, 9.144, 16.285], [2.085, 6.997, 17.795], [0.735, 9.916, 16.692], [5.669, 0.797, 21.678], [9.167, 4.788, 23.259], [0.414, 0.828, 23.631], [2.571, 9.439, 18.857], [9.457, 9.945, 13.121], [2.676, 1.744, 12.124], [7.406, 1.174, 16.207], [3.757, 4.615, 19.964], [0.234, 4.821, 19.776], [2.936, 9.922, 12.538], [0.402, 1.21, 13.289], [8.376, 5.454, 15.848], [5.997, 7.908, 14.412], [0.86, 9.72, 11.59], [0.859, 3.679, 12.374], [0.479, 2.118, 19.822], [9.22, 1.935, 17.771], [1.999, 4.221, 18.125], [7.446, 1.88, 20.104], [3.82, 3.89, 14.968], [2.084, 4.887, 15.969], [4.287, 2.324, 13.552], [0.074, 8.186, 13.822], [0.598, 1.176, 15.505]]}, "structure_after_r2SCAN": {"cell_angstrom": [10.5, 10.5, 29.0], "elements": "O Si O O O O O O O O O O O Si Si Si O O Si Si O O O O Si Si O Si Si O Si O Si O O O O Si O Si Si O O O Si O O O O O Si O O O O O O O Si O Si O Si O O Si Si Si Si O O O O Hf O O O Hf O O O Hf O O Hf O O Hf Hf O O Hf O O O O Hf O O O O Hf Hf O Hf O Hf Hf O Hf O O O Hf O O Hf O O Hf O O O Hf Hf O Hf O O O O Hf Hf O O Hf O O O O O Hf O O Y O Y O O Y O Tm Y O O O O O O O Tm Tm O Tm", "tags": "10011000111011110011001000001110011011000111110101101001111000011100110012112122211122112221111112212122222121121222112122112111221221122111222111111111111111111111", "positions_angstrom": [[4.057, 7.766, 13.001], [8.002, 7.991, 6.199], [7.133, 3.147, 7.57], [7.912, 6.623, 9.682], [0.577, 5.348, 10.265], [8.863, 3.274, 5.662], [6.727, 7.056, 5.812], [1.797, 2.548, 8.649], [7.739, 7.111, 15.579], [6.851, 6.042, 13.104], [1.551, 7.924, 9.693], [3.029, 1.208, 6.735], [10.029, 5.789, 12.65], [6.491, -0.038, 11.845], [1.141, 2.046, 12.021], [3.39, 6.352, 12.638], [7.755, 9.486, 5.537], [6.931, 1.698, 5.313], [5.99, 5.084, 12.18], [0.642, 9.234, 9.994], [6.109, 5.636, 7.945], [7.339, 0.576, 7.673], [2.083, 6.079, 13.638], [2.779, 5.827, 8.55], [5.842, 5.8, 6.358], [6.678, 1.872, 8.44], [9.803, 2.257, 8.118], [6.895, 0.259, 6.115], [4.871, 9.211, 9.679], [7.722, 1.175, 11.978], [10.334, 4.626, 11.552], [10.271, 7.116, 8.33], [10.006, 3.238, 6.799], [6.559, 4.308, 15.534], [6.432, 3.457, 12.261], [5.298, 10.439, 6.117], [5.9, 5.374, 10.588], [7.631, 2.717, 11.365], [10.113, 4.796, 7.245], [2.876, 5.554, 6.951], [8.895, 7.682, 8.988], [7.078, 2.359, 9.907], [8.912, 3.748, 11.352], [6.176, 10.083, 10.269], [0.473, 6.611, 13.733], [9.373, 7.499, 17.777], [8.03, 8.326, 7.783], [2.844, 6.253, 11.134], [1.516, 6.285, 6.366], [5.103, 0.456, 12.488], [5.056, 4.831, 15.736], [4.183, 9.732, 8.282], [7.223, 9.278, 12.68], [0.881, 2.665, 6.15], [4.234, 6.1, 6.227], [9.529, 8.762, 10.045], [4.425, 5.051, 12.723], [3.703, 9.266, 10.726], [1.885, 6.335, 9.851], [3.01, 3.944, 6.757], [10.464, 6.344, 6.906], [6.355, 4.455, 5.543], [4.367, 0.51, 7.32], [0.27, 1.844, 10.635], [0.716, -0.014, 8.903], [6.315, 6.361, 9.382], [2.219, 2.569, 7.069], [7.271, 3.165, 5.957], [0.505, 1.612, 9.062], [5.462, 7.719, 9.409], [9.401, 7.14, 5.9], [5.075, 1.674, 8.223], [2.959, 0.804, 14.553], [9.322, 9.578, 22.854], [3.991, 6.695, 19.464], [5.524, 1.248, 17.487], [5.822, 8.114, 21.461], [9.443, 5.89, 19.092], [2.322, 0.337, 21.274], [2.323, 2.862, 21.463], [7.573, 0.371, 23.23], [7.39, 8.136, 17.295], [5.996, 6.735, 17.616], [7.558, 6.456, 19.618], [7.571, 6.995, 21.751], [4.071, 5.622, 23.222], [6.677, 9.388, 15.874], [6.01, 0.26, 19.139], [2.323, 9.579, 22.856], [4.073, 8.43, 23.282], [9.32, 0.331, 21.271], [4.215, 0.307, 16.026], [5.46, 9.038, 18.368], [0.699, 6.902, 19.589], [0.387, 9.676, 19.085], [9.225, 4.642, 17.452], [4.244, 2.908, 18.193], [4.073, 0.372, 23.226], [2.323, 8.112, 21.464], [4.656, 6.361, 15.368], [5.823, 5.588, 21.269], [2.295, 5.36, 19.184], [4.072, 1.747, 21.755], [9.322, 2.857, 21.466], [5.822, 4.331, 22.851], [7.569, 3.181, 23.281], [4.071, 6.998, 21.753], [0.174, 3.183, 17.803], [7.571, 8.429, 23.278], [4.131, 7.641, 17.424], [4.088, 1.268, 19.64], [0.574, 3.178, 23.281], [7.881, 9.958, 18.192], [5.823, 9.58, 22.854], [9.324, 8.108, 21.463], [0.57, 5.62, 23.231], [9.349, 0.503, 19.098], [6.117, 3.559, 18.652], [9.326, 5.581, 21.27], [2.231, 0.26, 19.094], [2.317, 5.586, 21.272], [4.073, 3.181, 23.28], [0.135, 5.932, 15.17], [0.834, 8.245, 17.689], [0.572, 6.992, 21.756], [9.148, 0.333, 14.779], [5.703, 5.38, 19.16], [0.686, 3.146, 15.84], [0.573, 8.428, 23.282], [7.572, 5.622, 23.222], [4.449, 4.812, 17.282], [2.322, 4.33, 22.854], [7.571, 1.744, 21.756], [2.831, 1.198, 17.376], [5.575, 1.324, 14.947], [0.573, 1.743, 21.755], [5.822, 2.864, 21.46], [4.084, 8.86, 15.831], [2.199, 6.573, 17.314], [0.842, 9.559, 16.319], [5.825, 0.338, 21.274], [9.322, 4.329, 22.854], [0.57, 0.369, 23.226], [2.748, 8.989, 18.36], [9.505, 9.862, 12.88], [2.72, 1.739, 12.009], [7.501, 0.863, 15.992], [3.885, 4.139, 19.718], [0.399, 4.441, 19.392], [2.954, 9.894, 12.51], [0.45, 1.16, 13.184], [8.481, 5.257, 15.42], [6.038, 7.863, 14.226], [0.933, 9.765, 11.474], [0.89, 3.641, 12.299], [0.635, 1.693, 19.457], [9.501, 1.554, 17.361], [2.195, 3.824, 17.763], [7.621, 1.434, 19.708], [3.913, 3.798, 15.071], [2.068, 4.858, 15.746], [4.36, 2.285, 13.459], [0.252, 8.167, 13.56], [0.666, 0.967, 15.348]]}, "notes_on_the_results": {"known_limit": "Where our DFT code holds a lanthanide's 4f shell in the core, it uses pslibrary's PAW files with an added f projector. That projector was set by agreement with VASP, so a repeat in VASP isn't wholly independent. "}, "run_times": ["melt and quench of 2 cells with the learned potential PET-MAD, 64 runs (164 atoms): 2,358 to 5,002 s each on 4 vCPUs (AMD EPYC, Intel Xeon).", "r²SCAN relaxation in our DFT code, 128 runs (164 atoms): 153 to 1,364 s each on 16 vCPUs (AMD EPYC, Intel Xeon).", "HSE06 single point in our DFT code, 4 runs (164 atoms): 832 to 1,126 s each on 16 vCPUs (AMD EPYC, Intel Xeon)."]}